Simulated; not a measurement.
{"formula": "Hf4SeS", "space_group": "P-6m2", "property": "band gap", "method": {"name": "HSE06, without phonons or spin–orbit coupling", "program": "dft", "known_error": "In our tests HSE06 closed several narrow gaps, of up to 0.3 eV, and an optical one of 0.75 eV. A zero can also be false where the real crystal has a lower symmetry."}, "notes": ["The calculation keeps the crystal's symmetry, so it could miss a gap that needs orbitals or charges to order, or atoms to pair."], "structure": {"cell": {"a": 3.41, "c": 11.984}, "sites": [["Hf", "2g", 0, 0, 0.1594], ["Hf", "2h", "1/3", "2/3", 0.3527], ["Se", "1e", "2/3", "1/3", 0], ["S", "1f", "2/3", "1/3", 0.5]], "relaxed_in": "r²SCAN", "starting_structure": "a calculated one from the Open Quantum Materials Database"}, "values": {"band_gap_eV": 0.0}, "ground_state": {"method": "r²SCAN", "program": "dft", "energy_above_hull_meV_per_atom": 5, "band_gap_eV": 0.0, "band_gap_with_spin_orbit_eV": 0.0, "magnetic_order": "none"}, "run_times": {"this_property": ["HSE06 single point with band energies (6 atoms, 192 k-points, bands at 6 k-points): 48 s on 16 vCPUs (AMD EPYC)."]}}